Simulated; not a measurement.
{"material": "amorphous SiO₂/largely crystalline HfO₂ with an oxide layer of 75% Dy and 25% La", "family": "dipole layers between amorphous silica and largely crystalline hafnia", "design": {"dopant": "La", "codopant": "Dy", "share": 75}, "added_cations_1e14_per_cm2": {"Dy": 5.44, "La": 1.81}, "method": "Learned potentials made this structure. NEP89 quenched the two films, and PET-MAD relaxed them, and then, with every mass set to 25 u, melted the middle of the stack at 5000 K, held it at 3200 K for 4.5 ps, cooled it to 1400 K in 9 ps and then to 100 K, and relaxed it. r²SCAN in our DFT code at 500 eV (PAW, Γ point, dipole correction) then relaxed it for up to 12 steps, towards 0.12 eV/Å. Atoms tagged 0 stayed where the potentials put them, and those tagged 2 moved as one body. The undoped stacks' and crystalline oxides' values were calculated beforehand in our DFT code, with the same PAW files. A threshold shift is the vacuum step of a blank, which is the same stack with a layer of HfO₂, less this stack's. The learned potential is poor for open 4f shells, so it melted Y in place of Dy, and only the DFT relaxation tells the two apart. There Dy is trivalent, with its 4f electrons held in the core, so their levels are left out of the gap.", "check_against_measurements": "This method missed its check: for six elements, differences between mean shifts were 0.32 V off, where 0.25 was allowed and predicting no change gives 0.44. That supports a large change's direction, and not its size. The other quantities are unchecked. Measured with Dy alone, in other stacks: about −0.25 V from a 1 nm cap, of which an unknown share reached the interface (Van Elshocht et al., Journal of Vacuum Science and Technology B 27, 209, 2009).", "limits": "There is no silicon channel, gate metal or fixed charge, and the layer was put at the interface by hand. The potentials have no explicit long-range electrostatics. PET-MAD's energies favour large dipoles more than r²SCAN's do, so it probably exaggerates differences between layers. The slab's free faces can set its gap. The melt's height is fixed by an assumed volume for each oxide, which the added thickness mostly repeats.", "note": "This is one small glass. Its step scatters from glass to glass by 0.6 to 1.2 V, depending on the layer, so only the mean of many is a prediction. A state's shares are as our DFT code divides it among the atoms, and another division would give other shares.", "caution": "Some of these results are doubtful; see the notes after them.", "zero_of_the_shifts": "The blank only adds HfO₂ to HfO₂, which should shift nothing, yet its vacuum step lies 0.26 ± 0.05 V from that of the stack with no layer, for an unknown cause. So the zero of these shifts is unsure by about that much, and those from the blank were mostly more negative than the measured ones.", "threshold_shift_of_all_cells_V": {"mean": -0.403, "standard_error": 0.076, "cells": 128, "mean_from_the_stack_with_no_layer": -0.138}, "r2SCAN": {"vacuum_step_hafnia_less_silica_eV": -0.544, "slab_gap_eV": 3.673, "highest_filled_state_shares": {"Si": 0.0, "O": 0.94, "Hf": 0.06, "La": 0.0, "Dy": 0.0}, "lowest_empty_state_shares": {"Si": 0.0, "O": 0.43, "Hf": 0.56, "La": 0.01, "Dy": 0.0}, "threshold_shift_V": -0.616, "largest_force_left_eV_per_angstrom": 0.059, "dopants": {"Dy": {"effective_coordination_number": 5.1, "oxygen_bond_angstrom": 2.245, "share_of_its_oxygens_on_Si": 0.48, "share_of_its_oxygens_on_Hf": 0.43}, "La": {"effective_coordination_number": 5.71, "oxygen_bond_angstrom": 2.446, "share_of_its_oxygens_on_Si": 0.38, "share_of_its_oxygens_on_Hf": 0.54}}, "Si_O_Si_bridges": 41, "oxygens_on_one_Si": 14, "O_O_bonds": 0}, "structure_from_the_learned_potentials": {"cell_angstrom": [10.5, 10.5, 30.0], "elements": "Si Si O O Si O Si O Si Si O O O O O O Si O O Si O O Si O O O O O Si O O O O Si O O Si Si O O Si O Si Si O O Si Si O O O O O O Si O O O O O O O Si O O Si O Si Si O O Si O O O O O O Hf O Hf O O O Hf O O O O O O O Hf O O Hf O O O Hf O Hf Hf Hf Hf O Hf O Hf Hf O Hf O O O O O Hf O O Hf Hf O O Hf Hf O O O O O O O O O Hf Hf O O O Hf O Hf Hf O O O O O La O O La Dy Dy O Dy Dy O Dy O O Dy O", "tags": "01010000111000011101111001001111111001100001110001010110001110011110111022211112211121111122122211112122122121122121211221212111121112221121111211111111111111111111", "positions_angstrom": [[4.026, 0.804, 6.433], [7.762, 3.01, 18.874], [7.85, 9.579, 5.587], [6.888, 7.249, 10.353], [6.425, 9.243, 6.345], [7.815, 1.216, 8.801], [9.622, 6.257, 6.262], [5.628, 2.714, 9.08], [3.5, 8.621, 10.144], [2.219, 2.712, 11.09], [8.38, 8.038, 12.347], [0.784, 2.546, 5.742], [5.471, 4.987, 5.793], [0.204, 5.222, 5.562], [9.85, 6.064, 7.881], [4.601, 7.73, 9.208], [7.032, 2.224, 9.858], [0.584, 2.89, 11.018], [6.724, 6.075, 7.854], [5.872, 6.629, 9.252], [1.503, 5.686, 12.272], [3.36, 3.722, 10.446], [9.656, 3.635, 10.847], [9.876, 7.841, 5.915], [8.093, 5.905, 5.753], [4.215, 9.512, 11.346], [2.8, 4.302, 5.681], [1.184, 4.244, 7.755], [7.003, 7.222, 11.99], [6.572, 2.004, 11.379], [1.576, 6.177, 9.504], [2.303, 1.518, 10.012], [7.535, 2.803, 17.278], [4.594, 3.957, 9.386], [5.386, 5.236, 9.998], [3.598, 0.368, 7.966], [8.024, 10.09, 8.71], [1.403, 6.743, 11.056], [2.784, 7.57, 11.138], [4.524, 2.376, 6.277], [1.084, 0.961, 6.045], [5.212, 10.276, 5.961], [9.383, 9.387, 6.157], [10.236, 0.092, 13.669], [10.437, 7.217, 15.194], [2.628, 2.527, 12.648], [1.238, 4.073, 6.143], [2.177, 0.593, 8.755], [4.113, 4.438, 7.934], [4.754, 10.306, 13.836], [6.049, 7.687, 5.946], [2.33, 9.528, 9.435], [2.629, 0.649, 5.565], [8.508, 9.464, 10.134], [9.532, 3.308, 13.889], [6.734, 9.429, 7.947], [9.28, 9.691, 7.762], [1.032, 0.646, 7.633], [8.334, 3.226, 10.024], [10.055, 4.952, 10.067], [0.122, 7.808, 11.046], [10.432, 10.447, 5.464], [4.257, 4.004, 6.377], [9.964, 1.718, 13.97], [3.932, 1.453, 18.073], [9.399, 8.83, 11.349], [5.843, 8.075, 12.754], [0.467, 5.274, 8.775], [4.502, 8.988, 12.879], [9.215, 9.944, 14.734], [9.944, 10.155, 12.151], [6.55, 6.152, 6.26], [5.469, 9.781, 23.724], [7.935, 8.361, 22.382], [2.919, 9.904, 23.837], [0.568, 3.847, 17.59], [8.046, 3.316, 14.597], [0.163, 1.111, 21.8], [0.092, 5.459, 16.258], [10.442, 9.932, 23.88], [9.771, 1.358, 23.528], [6.577, 8.192, 18.276], [0.202, 8.2, 21.808], [0.426, 6.244, 18.089], [9.538, 4.695, 23.395], [3.03, 10.072, 16.165], [4.041, 9.982, 19.741], [0.937, 2.959, 20.104], [3.288, 4.629, 18.258], [0.202, 4.812, 21.733], [3.03, 6.562, 23.765], [7.959, 4.51, 22.211], [4.878, 1.416, 19.883], [0.534, 3.021, 23.674], [8.404, 6.387, 23.855], [6.69, 9.966, 22.154], [9.344, 9.73, 19.979], [1.265, 10.27, 14.065], [5.374, 4.906, 21.74], [2.565, 6.586, 18.203], [5.498, 1.305, 21.919], [5.122, 8.197, 19.644], [4.174, 8.244, 23.276], [1.864, 3.017, 22.148], [7.925, 9.848, 18.551], [2.687, 8.271, 21.862], [1.575, 9.967, 22.231], [9.315, 6.584, 20.049], [4.226, 1.058, 23.528], [2.392, 2.885, 17.627], [8.612, 5.753, 16.655], [9.596, 8.036, 23.432], [0.344, 6.447, 23.736], [5.366, 8.391, 21.648], [2.764, 4.809, 21.921], [8.613, 1.919, 19.696], [5.751, 1.748, 24.536], [4.894, 4.687, 19.728], [6.555, 10.278, 20.038], [8.621, 2.967, 24.236], [6.9, 6.336, 22.338], [0.062, 4.81, 19.609], [8.009, 0.877, 22.806], [3.834, 3.014, 20.315], [4.293, 4.945, 23.43], [7.811, 6.427, 18.67], [1.356, 9.93, 20.045], [6.267, 2.97, 19.564], [1.478, 6.514, 20.081], [3.45, 3.022, 23.599], [9.394, 0.535, 17.728], [9.003, 8.148, 17.952], [4.013, 6.539, 19.756], [5.522, 6.774, 23.712], [2.704, 1.153, 22.007], [1.657, 6.471, 22.167], [10.459, 1.052, 19.587], [8.571, 4.42, 19.137], [5.982, 4.3, 24.216], [1.37, 1.16, 18.086], [2.676, 10.1, 18.228], [7.162, 10.106, 16.556], [0.056, 8.124, 19.483], [6.811, 2.814, 23.297], [2.695, 2.848, 15.682], [6.137, 5.244, 18.084], [1.405, 8.491, 17.847], [5.146, 4.205, 14.318], [3.899, 8.163, 17.831], [5.234, 8.84, 15.948], [3.496, 8.111, 13.881], [0.153, 4.192, 14.604], [2.832, 4.775, 13.972], [1.796, 8.358, 15.307], [8.526, 8.018, 15.696], [9.109, 3.747, 12.384], [6.63, 4.851, 15.972], [8.455, 1.256, 15.988], [6.626, 6.613, 20.304], [6.605, 3.714, 12.755], [6.568, 7.054, 15.532], [2.222, 6.159, 16.09], [3.019, 1.07, 14.411], [7.048, 5.732, 12.535]]}, "structure_after_r2SCAN": {"cell_angstrom": [10.5, 10.5, 30.0], "elements": "Si Si O O Si O Si O Si Si O O O O O O Si O O Si O O Si O O O O O Si O O O O Si O O Si Si O O Si O Si Si O O Si Si O O O O O O Si O O O O O O O Si O O Si O Si Si O O Si O O O O O O Hf O Hf O O O Hf O O O O O O O Hf O O Hf O O O Hf O Hf Hf Hf Hf O Hf O Hf Hf O Hf O O O O O Hf O O Hf Hf O O Hf Hf O O O O O O O O O Hf Hf O O O Hf O Hf Hf O O O O O La O O La Dy Dy O Dy Dy O Dy O O Dy O", "tags": "01010000111000011101111001001111111001100001110001010110001110011110111022211112211121111122122211112122122121122121211221212111121112221121111211111111111111111111", "positions_angstrom": [[4.026, 0.804, 6.433], [7.678, 3.182, 18.522], [7.85, 9.579, 5.587], [6.866, 7.252, 10.348], [6.425, 9.243, 6.345], [7.815, 1.216, 8.801], [9.622, 6.257, 6.262], [5.628, 2.714, 9.08], [3.496, 8.617, 10.02], [2.13, 2.739, 10.998], [8.429, 8.093, 12.346], [0.784, 2.546, 5.742], [5.471, 4.987, 5.793], [0.204, 5.222, 5.562], [9.85, 6.064, 7.881], [4.591, 7.676, 9.122], [7.053, 2.254, 9.796], [0.507, 2.913, 10.757], [6.724, 6.075, 7.854], [5.873, 6.61, 9.244], [1.478, 5.718, 12.16], [3.311, 3.707, 10.362], [9.593, 3.7, 10.671], [9.876, 7.841, 5.915], [8.093, 5.905, 5.753], [4.263, 9.581, 11.109], [2.8, 4.302, 5.681], [1.184, 4.244, 7.755], [7.002, 7.347, 11.977], [6.694, 2.019, 11.327], [1.603, 6.191, 9.435], [2.298, 1.443, 10.061], [7.432, 2.942, 16.94], [4.587, 3.943, 9.374], [5.405, 5.201, 10.021], [3.598, 0.368, 7.966], [8.024, 10.09, 8.71], [1.416, 6.785, 10.971], [2.801, 7.604, 11.061], [4.524, 2.376, 6.277], [1.084, 0.961, 6.045], [5.212, 10.276, 5.961], [9.383, 9.387, 6.157], [10.244, 0.231, 13.458], [10.371, 7.338, 14.816], [2.454, 2.624, 12.562], [1.238, 4.073, 6.143], [2.177, 0.593, 8.755], [4.113, 4.438, 7.934], [4.745, 10.56, 13.576], [6.049, 7.687, 5.946], [2.292, 9.489, 9.332], [2.629, 0.649, 5.565], [8.451, 9.418, 10.109], [9.453, 3.407, 13.659], [6.734, 9.429, 7.947], [9.28, 9.691, 7.762], [1.032, 0.646, 7.633], [8.285, 3.354, 9.801], [10.031, 5.085, 10.068], [0.136, 7.844, 10.962], [10.432, 10.447, 5.464], [4.257, 4.004, 6.377], [9.882, 1.831, 13.698], [3.821, 1.545, 17.711], [9.421, 8.855, 11.283], [5.914, 8.342, 12.659], [0.467, 5.274, 8.775], [4.525, 9.212, 12.679], [9.253, 10.06, 14.526], [9.971, 10.234, 11.956], [6.55, 6.152, 6.26], [5.391, 9.922, 23.311], [7.857, 8.502, 21.969], [2.842, 10.045, 23.425], [0.457, 4.027, 17.278], [7.959, 3.415, 14.333], [0.091, 1.281, 21.387], [0.0, 5.624, 15.907], [10.364, 10.073, 23.468], [9.693, 1.499, 23.115], [6.442, 8.34, 17.891], [0.114, 8.335, 21.395], [0.302, 6.414, 17.72], [9.46, 4.836, 22.982], [2.976, 10.176, 15.875], [3.961, 10.114, 19.406], [0.95, 3.112, 19.641], [3.205, 4.812, 17.898], [0.121, 4.93, 21.315], [2.953, 6.703, 23.352], [7.881, 4.651, 21.798], [4.812, 1.538, 19.488], [0.456, 3.162, 23.261], [8.326, 6.528, 23.442], [6.613, 10.107, 21.742], [9.239, 9.881, 19.56], [1.278, 10.454, 13.828], [5.308, 5.018, 21.337], [2.464, 6.721, 17.863], [5.421, 1.446, 21.506], [5.009, 8.309, 19.279], [4.096, 8.385, 22.863], [1.786, 3.158, 21.736], [7.817, 9.957, 18.125], [2.609, 8.412, 21.449], [1.498, 10.108, 21.818], [9.186, 6.756, 19.648], [4.148, 1.199, 23.116], [2.264, 3.028, 17.499], [8.53, 5.887, 16.253], [9.518, 8.178, 23.02], [0.266, 6.588, 23.324], [5.303, 8.53, 21.256], [2.686, 4.95, 21.508], [8.608, 2.21, 19.402], [5.674, 1.889, 24.123], [4.804, 4.832, 19.335], [6.488, 10.456, 19.62], [8.544, 3.108, 23.824], [6.822, 6.477, 21.925], [-0.072, 4.955, 19.208], [7.932, 1.018, 22.394], [3.718, 3.139, 19.844], [4.216, 5.086, 23.017], [7.696, 6.593, 18.251], [1.259, 10.057, 19.662], [6.186, 3.109, 19.203], [1.36, 6.664, 19.689], [3.372, 3.163, 23.186], [9.213, 0.759, 17.389], [8.888, 8.289, 17.507], [3.9, 6.669, 19.435], [5.444, 6.915, 23.299], [2.626, 1.294, 21.594], [1.579, 6.612, 21.754], [10.34, 1.195, 19.193], [8.442, 4.622, 18.725], [5.904, 4.441, 23.803], [1.239, 1.254, 17.7], [2.578, 10.229, 17.907], [7.043, 10.233, 16.157], [-0.058, 8.265, 19.076], [6.733, 2.956, 22.884], [2.594, 3.017, 15.536], [6.02, 5.384, 17.705], [1.29, 8.64, 17.442], [5.083, 4.171, 14.054], [3.773, 8.287, 17.521], [5.153, 8.91, 15.656], [3.513, 8.339, 13.662], [0.078, 4.278, 14.354], [2.799, 4.816, 13.859], [1.716, 8.51, 15.015], [8.428, 8.096, 15.218], [9.025, 3.851, 12.17], [6.563, 4.941, 15.638], [8.289, 1.385, 15.619], [6.514, 6.755, 19.893], [6.55, 3.846, 12.52], [6.442, 7.122, 15.265], [2.142, 6.318, 15.766], [3.008, 1.234, 14.304], [7.008, 5.9, 12.622]]}, "notes_on_the_results": {"known_limit": "Where our DFT code holds a lanthanide's 4f shell in the core, it uses pslibrary's PAW files with an added f projector. That projector was set by agreement with VASP, so a repeat in VASP isn't wholly independent. "}, "run_times": ["melt and quench of 2 cells with the learned potential PET-MAD, 64 runs (164 atoms): 2,496 to 7,906 s each on 4 vCPUs (AMD EPYC, Intel Xeon).", "r²SCAN relaxation in our DFT code, 128 runs (164 atoms): 144 to 1,318 s each on 16 vCPUs (AMD EPYC, Intel Xeon).", "HSE06 single point in our DFT code, 4 runs (164 atoms): 440 to 667 s each on 16 vCPUs (AMD EPYC)."]}